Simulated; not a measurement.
{"formula": "La3RuBi", "space_group": "P6_3/mmc", "property": "plasma frequency and Fermi velocity", "method": {"name": "r²SCAN+rVV10", "program": "The DFT code and BoltzTraP2 26.3.1", "known_error": "In our tests on 28 metals, its plasma frequencies missed the measured ones by 13% in the median and were mostly too high, most of all in the magnets Fe and FeSn, at 1.7 and 2.6 times the measured."}, "notes": ["BoltzTraP2 interpolated the bands from 976 irreducible k-points. The sums over the Fermi surface are at 300 K, without spin–orbit coupling. The plasma frequency is Drude's, unscreened. All electrons are taken to have one mean free path λ, which isn't calculated. Correlations that make electrons heavier are left out."], "caution": "The crystal's structure or ground state is in some doubt; see the notes after the results.", "values": {"plasma_frequency_eV": 2.99, "rms_fermi_velocity_1e5_m_per_s": 3.49, "resistivity_times_mean_free_path_1e-16_ohm_m2": 21.2, "lowest_plasma_frequency_eV": 2.64, "highest_plasma_frequency_eV": 3.58, "resistivity_times_mean_free_path_along_best_axis_1e-16_ohm_m2": 15.7, "resistivity_times_mean_free_path_along_worst_axis_1e-16_ohm_m2": 25.8}, "structure": {"cell": {"a": 7.548, "c": 6.044}, "sites": [["La", "6h", 0.8221, 0.6442, 0.25], ["Ru", "2a", 0, 0, 0], ["Bi", "2c", "1/3", "2/3", 0.25]], "relaxed_in": "r²SCAN+rVV10", "starting_structure": "a calculated one from the Open Quantum Materials Database"}, "ground_state": {"method": "r²SCAN+rVV10", "program": "dft", "energy_above_hull_meV_per_atom": 59, "magnetic_order": "none"}, "notes_on_the_results": {"notes": ["The plasma frequency is 2.64 eV in the ab plane and 3.58 along c, with a root mean square of 2.99. On their own k-mesh, these sums have 0.83 states per eV and atom at the Fermi level.", "The resistivity times λ is 25.8 × 10⁻¹⁶ Ω m² in the ab plane and 15.7 along c, with a harmonic mean of 21.2.", "The remaining notes are on the crystal's structure and ground state.", "The crystal lies 59 meV per atom above another structure of this formula, one built by analogy with a form of La₃RuSb, in space group Pnma."]}, "run_times": {"this_property": ["r²SCAN+rVV10 single point with band energies, 9 runs (10 atoms, 189 k-points): from 7 s (bands at 72 k-points) to 60 s (bands at 320 k-points) on 16 vCPUs, summing to 3.8 min.", "BoltzTraP2, band interpolation and Boltzmann transport, 5 runs (10 atoms, 5 bands): from 3 s (35 irreducible k-points) to 11 s (976 irreducible k-points) on 4 vCPUs (Intel Xeon), summing to 28 s.", "Together these used 62 vCPU-minutes."]}}